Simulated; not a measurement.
{"formula": "GeTe", "space_group": "R3m", "property": "point defect", "of": {"defect": "interstitial Ge"}, "method": {"name": "HSE06 supercell at one k-point, with the atoms relaxed from where r²SCAN+rVV10 left them after a search in PBEsol, and corrected for its size, with r²SCAN+rVV10's changes of energy in a larger supercell of 100 atoms", "program": "VASP 6.6.1, with our DFT code for the band gap and the permittivities, our DFT code for the step to the valence-band top and the gap's change on relaxing, and pydefect 0.10.1 for the correction", "known_error": "This sort of defect wasn't checked systematically, but donors' levels deeper than 0.1 eV were 0.3 eV from measured ones on average, and anion vacancies' 0.5 eV; those tests had no larger supercell and no relaxation in the hybrid. Any check of this hybrid's levels against measurement, here or in the notes, used r²SCAN's step from the supercell's highest filled level to the valence-band top. None was repeated with the hybrid's own step, which is used here. That step is calculated in our DFT code, and is taken to be the same in VASP."}, "notes": ["Charges from +4 to −2 were calculated, in a supercell of 50 atoms whose images lie 10.8 Å apart. There, at one mean-value k-point, away from Γ, VASP relaxed 27 defect structures with PBEsol, and then, with r²SCAN+rVV10, the best at each charge that the defect held. A relaxation stops, often at its first step in the second functional, once it is predicted to gain under 4 meV more in the first or 8 meV in the second, and that gain is counted. One that runs out of steps may have up to 50 meV left. The size correction (after Kumagai and Oba) uses a static permittivity of 39 to 104 by axis.", "The remaining notes are on the crystal's structure and ground state.", "A real form can lie above another if it is made at high pressure or temperature. DFT can also misrank two forms, as r²SCAN puts rutile above anatase, and hcp Co above bcc.", "Without spin–orbit coupling, a narrow gap in r²SCAN+rVV10 of a compound of Sb, Te, Hg or Tl can be too wide as well as too narrow."], "caution": "Some of these results are doubtful; see the notes after them.", "values": {"host_band_gap_eV": 0.73, "stable_charges": [2, 0, -1], "transition_levels": [{"charges": "+2/0", "above_valence_band_eV": 0.23, "below_conduction_band_eV": 0.5}, {"charges": "0/-1", "above_valence_band_eV": 0.57, "below_conduction_band_eV": 0.15}]}, "structure": {"cell": {"a": 4.172, "c": 10.81}, "sites": [["Ge", "3a", 0, 0, 0], ["Te", "3a", 0, 0, 0.4677]], "relaxed_in": "r²SCAN+rVV10", "starting_structure": "a calculated one from the Materials Project"}, "ground_state": {"method": "r²SCAN+rVV10", "program": "our DFT code", "energy_above_hull_meV_per_atom": 24, "magnetic_order": "none"}, "notes_on_the_results": {"notes": ["VASP then relaxed the perfect cell and seven of the defect's structures in HSE06, on the same lattice but without dispersion forces. The perfect cell's atoms moved by up to 0.01 Å, which gained 0.02 eV, and the defect's structures were given the same moves beforehand. The valence-band top is the perfect cell's highest level, moved by HSE06's own step from its k-point to the true top, and the gap of 0.7 eV is HSE06's by our DFT code. These values leave out spin–orbit coupling, which narrows the ground state's gap by 0.08 eV. The step from the perfect cell's highest filled level to the valence-band top is 0.48 eV, by two HSE06 runs in our DFT code: the relaxed perfect supercell at its one k-point, and the crystal's own cell on a k-mesh, with its atoms given that part of the supercell's moves which keeps the crystal's symmetry. Having only one k-point shifts that level, usually downwards through the exact exchange, and counting the step from it cancels that error.", "With r²SCAN+rVV10, VASP also relaxed the states that are stable or nearly so in a larger supercell, of 100 atoms whose images lie 14.0 Å apart, and corrected them likewise. That changed their energies by −0.10 eV at +2, −0.17 eV at +1, −0.60 eV at 0, −0.25 eV at −1 and +0.11 eV at −2. HSE06 wasn't run in that cell, and its energies at those charges are given the same changes.", "As the Fermi level rises through the gap, the defect's charge goes from +2 to 0, then −1. (+2/0) lies 0.23 eV above the valence-band top and 0.50 eV below the conduction-band bottom. It takes more than one electron at once (negative U), and there the charge +1 lies 0.20 eV higher. (0/−1) lies 0.57 eV above the valence-band top and 0.15 eV below the conduction-band bottom.", "Counting from the valence-band top, the study from r²SCAN+rVV10's energies, in the same gap, has (+2/0) at 0.15 eV; (0/−1) at 0.47 eV.", "At a charge of +2, it has 3 Ge at 2.53 to 2.97 Å and 3 Te at 2.76 to 2.84 Å. At a charge of 0, it has 2 Ge at 2.53 to 2.67 Å and 3 Te at 2.71 to 2.88 Å, and one Ge atom has moved 0.8 Å away from it. At a charge of −1, with one unpaired electron and 39% of the atoms' spin on three Ge and one Te, it has 1 Te at 2.52 Å and 3 Ge at 2.54 to 2.57 Å, and one Te atom has moved 1.0 Å away from it.", "At a charge of −2 it can rearrange, but the best such structure that was found misses being stable by 0.09 eV where it comes nearest: it has 3 Ge at 2.51 Å and 1 Te at 2.52 Å, and one Te atom has moved 1.2 Å away from it.", "The defect's own relaxation in HSE06 gained 0.03 eV at +4, 0.02 eV at +3, 0.09 eV at +2, 0.02 eV at +1, 0.06 eV at 0, 0.04 eV at −1 and 0.06 eV at −2.", "The following capture's numbers are only for information, and aren't settled, since one of its two states isn't counted as stable. At a charge of +1 the defect can capture a hole from the valence-band top, which frees 0.43 eV. The atoms then move, by 8.4 amu^½ Å in mass-weighted distance, and give 0.23 eV to phonons, so the emission peaks at 0.19 eV. By the forces that set off that motion, the phonons' mean energy is 9 meV, and so the Huang–Rhys factor is 27. That makes the band 0.11 eV wide at half its height in the cold, and 0.26 eV at 300 K. The two states' parabolas cross 0.04 eV up, which is the classical barrier to capture without light. Any error in HSE06's gap passes into these energies. This capture is at the level (+2/+1), 0.43 eV above the valence-band top and 0.30 eV below the conduction-band bottom. That isn't among the levels above, since the state at a charge of +1 misses being stable by 0.20 eV where it comes nearest. In that state, with one unpaired electron and 41% of the atoms' spin on three Ge, it has 3 Ge at 2.64 to 2.78 Å and 4 Te at 2.66 to 3.16 Å.", "That near the valence-band top, and at so high a charge, (+2/0) may not lie in the gap at all, given the error of the correction for the cell's size.", "Each charge's spin was chosen in PBEsol, at a k-point that splits degenerate levels, so a higher one may be the true one. At a charge of 0 the larger supercell changed the energy by far more than is usual, so the two cells may have relaxed to different structures, and the energies and levels there are less sure. Only the nearest neighbours are listed, so longer bonds may be left out.", "The remaining notes are on the crystal's structure and ground state.", "The crystal lies 24 meV per atom above another structure of this formula, one from Alexandria in space group R-3m, whose strongest bonds, judged by their lengths, form layers."]}, "run_times": {"this_property": ["Our DFT code, r²SCAN single point, 2 runs (2 atoms): 4 s (9×9×9 k-mesh) and 7 s (196 k-points) on 4 vCPUs (Intel Xeon).", "Our DFT code, r²SCAN single point with band energies, 4 runs (2 atoms): from 4 s (432 k-points, bands at 45 k-points) to 12 s (432 k-points, bands at 249 k-points) on 4 vCPUs, summing to 24 s.", "Our DFT code, HSE06 single point with band energies (2 atoms, 7×7×7 k-mesh, bands at 8 k-points): 24 s on 16 vCPUs (AMD EPYC).", "Our DFT code, r²SCAN DFPT Γ-point phonons, permittivity and Born charges with their ground state (2 atoms, 9×9×9 k-mesh, 18×18×18 k-mesh for the density and further k-points of its own for the field's response): 2.0 min on 4 vCPUs (AMD EPYC).", "pydefect, finite-size charge corrections, 39 runs: 2 to 3 s each on 4 vCPUs, summing to 81 s.", "Our DFT code, HSE06 single point of the perfect supercell for the step to the valence-band top (50 atoms, 1 k-point): 28 s on 16 vCPUs (Intel Xeon).", "Our DFT code, HSE06 single point with band edges, on the relaxed atoms, for the step to the valence-band top (2 atoms, 448 k-points): 20 s on 16 vCPUs (Intel Xeon).", "Our DFT code, HSE06 single point with band edges for the step to the valence-band top (2 atoms, 448 k-points): 7 s on 16 vCPUs (Intel Xeon).", "Its runs, timed or not, include those on the perfect crystal, and the semilocal search for the defect's structures."]}}